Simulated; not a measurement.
{"material": "amorphous B₆₂Si₂₆Zr₁₂ oxide", "family": "silicate glasses and oxynitrides", "design": {"base": "B", "second": "Zr", "second_percent": 12, "third": "Si", "third_percent": 26, "fourth": null, "fourth_percent": 0, "nitrogen": 0}, "nominal_atomic_percent": {"B": 23.05, "O": 62.83, "Si": 9.67, "Zr": 4.46}, "method": "One cell of this glass, which learned potentials quenched from the melt and DFT then relaxed. One cell's values scatter about the glass's. Springs kept the hot anions from pairing. So fast a quench leaves more disorder than a real glass has, and the composition may really crystallise or unmix. VASP then calculated the cells in r²SCAN+rVV10 at one k-point, without spin. A cell counts as relaxed if no force is over 0.15 eV/Å. A learned potential proposes how the ions follow a strain or a field, and directions in which it slides are pinned. That can leave one cell's modulus a fifth too high. The moduli are Voigt's averages, an upper bound. Neighbours are counted within 1.32 times the cation's usual distance to its three nearest anions, and their means are over the cations. The mean bond length averages each kind of bond's median. The formation energy is from the elements' crystals and molecules, whose runs had their own cutoff and k-meshes, with no correction. The electrons' responses are plain r²SCAN's. The spectrum is of independent electrons on a finer mesh, with the empty bands raised by HSE06's shift. Tauc's line is fitted where α is 30,000 to 200,000 per cm, and no gap is given where it ends well below the cells' lowest transitions. The index is at 633 nm, from ε∞ in a finite field, with that spectrum's dispersion.", "check_against_measurements": {"summary": "Against measurements on dense films and bulk glasses of oxides and oxynitrides, this method's mean error, and its root-mean-square error in a change, were: density 1% low and 5% (45 cases); Young's modulus 18% low and 21% (29 cases); index 1% high and 3% (34 cases); dielectric constant κ 3% low and 37% (76 cases); Tauc gap 13% low and 23% (31 cases, and 1 with no value). Over amorphous materials of all sorts, they were 1% high and 2% for 50 bond lengths, and 1% high and 13% for 53 coordination numbers. No formation energy or thermal conductivity was compared.", "properties": {"density": {"bar": "met", "least_change_taken_as_resolved": "12%"}, "Young's modulus": {"bar": "missed, with an error in a change of 21% (23% among films), against a bar of 11% and 64% for predicting no change", "least_change_taken_as_resolved": "26%"}, "refractive index": {"bar": "missed, with an error in a change of 4.1% among films, against a bar of 3.5% and 19% for predicting no change", "least_change_taken_as_resolved": "7%"}, "dielectric constant κ": {"bar": "missed, with an error in a change of 37% (45% among films), against a bar of 15% and 90% for predicting no change", "least_change_taken_as_resolved": "57%"}, "Tauc gap": {"bar": "missed, with an error in a change of 23%, against a bar of 9% and 39% for predicting no change", "least_change_taken_as_resolved": "26%"}, "mean bond length": {"bar": "missed, with an error in a change of 2.7% among films, against a bar of 2% and 22% for predicting no change", "least_change_taken_as_resolved": "4%"}, "mean coordination number": {"bar": "missed, with an error in a change of 13% (15% among films), against a bar of 10% and 69% for predicting no change", "least_change_taken_as_resolved": "17%"}}}, "atoms_in_the_cell": {"B": 22, "O": 61, "Si": 10, "Zr": 4}, "density_g_per_cm3": 2.472, "youngs_modulus_gpa": 41.51, "mean_coordination": 3.639, "mean_bond_length_angstrom": 1.581, "formation_energy_ev_per_atom": -2.776, "static_dielectric_constant": 5.042, "refractive_index": 1.57, "tauc_gap_ev": 5.958, "bulk_modulus_gpa": 22.352, "shear_modulus_gpa": 17.434, "electronic_dielectric_constant": 2.429, "hse06_gap_between_levels_at_gamma_ev": 5.392, "failures": [], "structure_from_the_learned_potential": {"cubic_cell_side_angstrom": 10.783, "positions_angstrom": {"B": [[6.657, 8.144, 0.306], [9.747, 4.587, 3.157], [1.127, 6.889, 5.088], [8.448, 8.86, 7.708], [7.576, 0.265, 5.5], [5.551, 4.974, 8.846], [6.126, 0.397, 9.961], [5.152, 5.083, 3.104], [1.923, 3.472, 1.522], [2.313, 8.101, 1.02], [9.009, 8.402, 0.706], [5.846, 3.026, 1.836], [10.311, 2.851, 4.815], [0.637, 10.349, 6.835], [3.405, 5.369, 7.641], [3.477, 1.4, 5.371], [9.032, 1.021, 3.682], [5.163, 2.05, 8.162], [2.283, 10.025, 2.407], [5.102, 8.833, 9.488], [1.139, 9.435, 4.631], [9.367, 0.233, 8.395]], "O": [[9.578, 8.486, 7.008], [0.267, 5.592, 10.517], [5.307, 10.156, 9.834], [6.381, 5.476, 3.503], [10.363, 3.188, 6.137], [7.86, 1.419, 6.176], [1.292, 2.752, 8.455], [4.208, 5.225, 8.758], [10.583, 3.701, 3.761], [6.08, 4.061, 9.686], [2.124, 4.751, 1.958], [8.449, 10.023, 8.409], [2.276, 9.451, 1.171], [0.511, 10.3, 5.458], [2.666, 7.34, 2.095], [1.318, 9.681, 3.322], [3.242, 0.135, 2.709], [2.777, 2.459, 1.77], [8.649, 1.253, 2.442], [7.274, 3.837, 5.361], [5.734, 7.808, 10.111], [9.161, 1.315, 9.177], [9.03, 6.025, 7.692], [1.621, 8.214, 5.173], [8.833, 9.339, 1.651], [7.019, 3.202, 1.224], [1.498, 6.079, 4.089], [4.25, 8.624, 8.483], [7.37, 8.053, 7.801], [4.566, 8.569, 5.472], [10.459, 0.398, 7.53], [8.245, 10.767, 4.324], [3.865, 2.088, 8.501], [10.267, 8.111, 0.188], [9.961, 1.583, 4.488], [6.119, 1.439, 8.983], [4.097, 0.214, 5.638], [5.737, 10.244, 3.566], [4.049, 5.729, 3.558], [6.277, 8.935, 1.308], [5.008, 4.035, 2.251], [2.523, 1.826, 6.256], [9.711, 4.764, 1.807], [2.94, 4.226, 7.057], [0.233, 6.468, 6.014], [3.009, 6.535, 7.096], [0.455, 7.231, 8.562], [3.745, 2.139, 4.25], [7.009, 0.705, 0.159], [6.355, 5.62, 7.939], [8.061, 3.292, 7.91], [1.641, 9.755, 7.462], [6.608, 10.226, 5.975], [0.828, 3.211, 0.756], [5.628, 2.631, 7.014], [9.45, 3.641, 10.111], [5.321, 1.746, 2.079], [7.954, 7.719, 0.113], [7.38, 6.467, 5.709], [2.0, 7.554, 10.599], [8.927, 5.358, 3.933]], "Si": [[7.209, 2.835, 6.621], [3.791, 1.642, 2.703], [5.265, 9.95, 5.055], [7.49, 5.281, 4.631], [10.256, 7.024, 7.315], [2.597, 5.953, 2.902], [2.65, 2.736, 7.594], [10.447, 4.295, 0.448], [7.497, 6.505, 7.315], [0.497, 7.14, 10.182]], "Zr": [[3.181, 8.476, 6.914], [10.149, 2.759, 8.059], [7.208, 10.478, 2.156], [7.544, 2.746, 10.142]]}}, "structure_relaxed_by_dft": {"cubic_cell_side_angstrom": 10.769, "positions_angstrom": {"B": [[6.584, 8.088, 0.266], [9.831, 4.638, 3.152], [1.156, 6.964, 5.068], [8.35, 8.877, 7.745], [7.517, 0.359, 5.489], [5.52, 4.955, 8.784], [6.171, 0.372, 9.86], [5.233, 5.141, 3.136], [2.0, 3.51, 1.569], [2.205, 8.108, 1.06], [8.933, 8.287, 0.752], [5.937, 3.017, 1.94], [10.333, 2.845, 4.784], [0.545, 10.3, 6.861], [3.357, 5.329, 7.557], [3.4, 1.184, 5.385], [8.988, 1.032, 3.613], [5.207, 2.074, 8.106], [2.28, 10.099, 2.346], [5.05, 8.762, 9.438], [1.132, 9.537, 4.629], [9.288, 0.239, 8.445]], "O": [[9.485, 8.54, 7.034], [0.315, 5.502, 10.383], [5.459, 10.072, 9.579], [6.465, 5.587, 3.469], [10.411, 3.14, 6.117], [7.886, 1.488, 6.166], [1.312, 2.718, 8.448], [4.175, 5.186, 8.668], [10.636, 3.722, 3.757], [6.064, 4.064, 9.649], [2.177, 4.806, 1.974], [8.358, 10.025, 8.475], [2.03, 9.447, 1.177], [0.377, 10.263, 5.491], [2.621, 7.417, 2.164], [1.417, 10.02, 3.412], [3.389, 0.093, 2.413], [2.877, 2.522, 1.859], [8.635, 1.19, 2.35], [7.332, 3.914, 5.33], [5.652, 7.72, 10.075], [9.099, 1.332, 9.21], [9.006, 6.068, 7.69], [1.675, 8.289, 5.044], [8.744, 9.231, 1.699], [7.056, 3.237, 1.25], [1.573, 6.074, 4.156], [4.029, 8.583, 8.595], [7.281, 8.056, 7.81], [4.735, 8.39, 5.652], [10.386, 0.388, 7.58], [8.14, 0.055, 4.296], [3.902, 2.071, 8.431], [10.195, 7.952, 0.274], [9.921, 1.605, 4.406], [6.165, 1.458, 8.921], [3.906, 10.688, 5.603], [5.699, 10.047, 3.591], [4.127, 5.826, 3.52], [6.195, 8.949, 1.215], [5.095, 3.979, 2.442], [2.498, 1.686, 6.278], [9.806, 4.824, 1.8], [2.915, 4.167, 6.964], [0.216, 6.634, 5.986], [2.927, 6.503, 7.038], [0.414, 7.29, 8.566], [3.763, 1.915, 4.29], [6.942, 0.709, 0.155], [6.325, 5.589, 7.853], [8.113, 3.35, 7.895], [1.564, 9.695, 7.455], [6.521, 10.359, 6.004], [0.908, 3.21, 0.803], [5.67, 2.701, 6.977], [9.46, 3.581, 10.158], [5.438, 1.716, 2.188], [7.877, 7.63, 0.119], [7.432, 6.538, 5.682], [1.953, 7.496, 10.643], [9.012, 5.42, 3.922]], "Si": [[7.253, 2.918, 6.599], [3.866, 1.594, 2.704], [5.262, 9.797, 5.095], [7.567, 5.36, 4.6], [10.21, 7.097, 7.311], [2.641, 6.003, 2.93], [2.651, 2.687, 7.551], [10.496, 4.267, 0.445], [7.465, 6.517, 7.295], [0.47, 7.084, 10.174]], "Zr": [[3.156, 8.461, 6.907], [10.159, 2.714, 8.042], [7.133, 10.428, 2.15], [7.534, 2.763, 10.144]]}}, "run_times": ["melt and quench on the learned potential PET-MAD-S 1.6 (with VASP's single points, to correct its pressure), 6 runs (97 to 102 atoms): 2,777 to 9,282 s each on 4 vCPUs (AMD EPYC, Intel Xeon).", "r²SCAN+rVV10 relaxation in VASP, 6 runs (97 to 102 atoms): 296 to 2,071 s each on 16 vCPUs (AMD EPYC, Intel Xeon).", "r²SCAN response to a field in VASP, 4 runs (97 to 102 atoms): 662 to 1,539 s each on 16 vCPUs (AMD EPYC, Intel Xeon).", "r²SCAN response to a field in VASP (again, by damped steps, as the Born charges had missed their sum rule) (102 atoms): 2,541 s on 16 vCPUs (AMD EPYC).", "r²SCAN+rVV10 force constants in VASP, 4 runs (97 to 102 atoms): 598 to 855 s each on 16 vCPUs (AMD EPYC, Intel Xeon).", "r²SCAN+rVV10 elastic constants in VASP, 6 runs (97 to 102 atoms): 715 to 1,237 s each on 16 vCPUs (AMD EPYC).", "HSE06 levels in VASP, 4 runs (97 to 102 atoms): 107 to 193 s each on 16 vCPUs (AMD EPYC, Intel Xeon).", "r²SCAN optical spectrum in VASP, 4 runs (97 to 102 atoms): 414 to 1,011 s each on 16 vCPUs (AMD EPYC)."]}